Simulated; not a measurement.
{"formula": "Y2NiIr3", "space_group": "R-3m", "property": "orbital make-up of the electronic states", "method": {"name": "r²SCAN, with Löwdin's projections of the states", "program": "our DFT code", "known_error": "In our tests on 61 crystals, our DFT code and VASP agreed within 0.05 eV on a centre and 1 point on a share nine times in ten, but another choice of orbitals often changes a share by 10 to 60% of itself, and typically moves a centre by 0.1 eV, or by 0.3 for an early metal's d and 0.7 for a metal's p."}, "notes": ["Our DFT code projects the states on free atoms' orbitals, made orthogonal by Löwdin's method, and our own script averages over energy, so counts and shares are approximate.", "A shell's centre is the mean energy of the middle 80% of its filled states, over all its element's atoms, and its marks are the means around their 10% and 90% points. Its count includes its share of the bonds, so a formally empty shell has one too.", "Energies are from the Fermi level, and states are counted down to −12 eV, or −17 for Y 4d. A shell may have gaps between its marks, so its centre is a mean and needn't be a level. Weight in a distant band can pull a mark far out, and the centre too.", "Densities of states are of both spins, and are converged to about 5%, except beside narrow peaks and in dips. Those at the Fermi level are averaged over about 0.1 eV, so beside a steep edge they take in its tail.", "The rest of the states lies in shells that aren't named, such as most elements' outer s, or in no orbital, as between the atoms. Most metals' empty p shells aren't projected on, so their neighbours' counts and shares take in part of that weight.", "The d shell of Y is wide enough to take in part of the neighbours' states, so its weight in the filled states and at the Fermi level can be too high.", "These states are calculated without spin–orbit coupling, which would split Ir 5d."], "structure": {"cell": {"a": 5.362, "c": 12.364}, "sites": [["Y", "6c", 0, 0, 0.374], ["Ni", "3a", 0, 0, 0], ["Ir", "9d", 0.5, 0, 0.5]], "relaxed_in": "r²SCAN", "starting_structure": "a calculated one from the Alexandria database"}, "values": {"filled_shells": {"Y 4d": {"electrons_per_atom": 2.2, "centre_eV": -2.97, "lower_mark_eV": -5.4, "upper_mark_eV": -0.7}, "Ni 3d": {"electrons_per_atom": 8.8, "centre_eV": -2.01, "lower_mark_eV": -3.8, "upper_mark_eV": -0.8}, "Ir 5d": {"electrons_per_atom": 8.0, "centre_eV": -3.05, "lower_mark_eV": -5.1, "upper_mark_eV": -0.8}}, "states_at_the_fermi_level_per_eV_per_atom": 0.65, "mean_states_per_eV_per_atom_in_ranges_from_the_fermi_level": {"−1.5 to 0 eV": 1.12, "−0.3 to 0 eV": 0.64, "0 to 0.3 eV": 0.74, "0 to 1.5 eV": 0.62}, "shares_at_the_fermi_level_percent": {"Ir 5d": 48, "Y 4d": 20, "Ni 3d": 20, "the rest": 13}, "states_at_the_fermi_level_per_eV_per_atom_of_its_element": {"Y 4d": 0.39, "Ni 3d": 0.77, "Ir 5d": 0.62}}, "ground_state": {"method": "r²SCAN", "program": "our DFT code", "energy_above_hull_meV_per_atom": 0, "magnetic_order": "none"}, "notes_on_the_results": {"notes": ["Within 1.5 eV of the Fermi level the density of states, per eV and atom and averaged over about 0.1 eV, is highest (2.07) at −1.20 eV. It stays above half of that from −1.53 to −0.88 eV, which reaches beyond those 1.5 eV. Within 1.5 eV of the Fermi level it is lowest (0.37) at the upper end of that range."]}, "run_times": {"this_property": ["Our DFT code, r²SCAN single point with density of states (6 atoms, 8×8×8 k-mesh, 15×15×15 k-mesh for the density of states): 11 s on 16 vCPUs (AMD EPYC)."]}}